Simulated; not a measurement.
{"material": "amorphous SiO₂/largely crystalline HfO₂ with an oxide layer of 50% Lu and 50% Ti", "family": "dipole layers between amorphous silica and largely crystalline hafnia", "design": {"dopant": "Lu", "codopant": "Ti", "share": 50}, "added_cations_1e14_per_cm2": {"Lu": 3.63, "Ti": 3.63}, "method": "Learned potentials made this structure. NEP89 quenched the two films, and PET-MAD relaxed them, and then, with every mass set to 25 u, melted the middle of the stack at 5000 K, held it at 3200 K for 4.5 ps, cooled it to 1400 K in 9 ps and then to 100 K, and relaxed it. r²SCAN at 500 eV (PAW, Γ point, dipole correction) then relaxed it for up to 12 steps, towards 0.12 eV/Å. Atoms tagged 0 stayed where the potentials put them, and those tagged 2 moved as one body. The undoped stacks' and crystalline oxides' values were calculated beforehand in the DFT code, with the same PAW files. A threshold shift is the vacuum step of a blank, which is the same stack with a layer of HfO₂, less this stack's.", "check_against_measurements": "This method missed its check: for six elements, differences between mean shifts were 0.32 V off, where 0.25 was allowed and predicting no change gives 0.44. That supports a large change's direction, and not its size. The other quantities are unchecked. No measured shift was compared for Lu. Measured with Ti alone, in other stacks: about +0.25 V for 1 nm of its oxide (Maeng et al., Applied Physics Letters 96, 082905, 2010).", "limits": "There is no silicon channel, gate metal or fixed charge, and the layer was put at the interface by hand. The potentials have no explicit long-range electrostatics. PET-MAD's energies favour large dipoles more than r²SCAN's do, so it probably exaggerates differences between layers. The slab's free faces can set its gap. The melt's height is fixed by an assumed volume for each oxide, which the added thickness mostly repeats.", "note": "This is one small glass. Its step scatters from glass to glass by 0.6 to 1.2 V, depending on the layer, so only the mean of many is a prediction. A state's shares are as the DFT code divides it among the atoms, and another division would give other shares.", "zero_of_the_shifts": "The blank only adds HfO₂ to HfO₂, which should shift nothing, yet its vacuum step lies 0.26 ± 0.05 V from that of the stack with no layer, for an unknown cause. So the zero of these shifts is unsure by about that much, and those from the blank were mostly more negative than the measured ones. This layer's mean shift is negative from the blank and positive from the stack with no layer, so the calculation doesn't show which way it moves a threshold.", "threshold_shift_of_all_cells_V": {"mean": -0.128, "standard_error": 0.069, "cells": 127, "mean_from_the_stack_with_no_layer": 0.135}, "r2SCAN": {"vacuum_step_hafnia_less_silica_eV": -1.803, "slab_gap_eV": 2.519, "highest_filled_state_shares": {"O": 0.92, "Si": 0.02, "Hf": 0.0, "Ti": 0.0, "Lu": 0.05}, "lowest_empty_state_shares": {"O": 0.19, "Si": 0.0, "Hf": 0.03, "Ti": 0.77, "Lu": 0.0}, "threshold_shift_V": 0.835, "largest_force_left_eV_per_angstrom": 0.068, "dopants": {"Lu": {"effective_coordination_number": 4.92, "oxygen_bond_angstrom": 2.19, "share_of_its_oxygens_on_Si": 0.35, "share_of_its_oxygens_on_Hf": 0.55}, "Ti": {"effective_coordination_number": 4.41, "oxygen_bond_angstrom": 1.883, "share_of_its_oxygens_on_Si": 0.33, "share_of_its_oxygens_on_Hf": 0.56}}, "Si_O_Si_bridges": 42, "oxygens_on_one_Si": 12, "O_O_bonds": 0}, "structure_from_the_learned_potentials": {"cell_angstrom": [10.5, 10.5, 29.0], "elements": "O O O Si O O Si O O Si Si Si O O Si Si O Si O Si O Si Si Si O O Si O Si O O O Si Si O O Si O O Si O O Si O O O O O O O O O O Si O Si Si O O Si O O O O O O O O Si O O O O Hf Hf O O O O O O O O Hf Hf O O Hf O O O Hf O O O O Hf Hf O O O O Hf O Hf O O O Hf O Hf Hf O O O O O Hf Hf Hf O O O Hf Hf O O Hf O Hf O O O Hf O Hf O O O O Hf O Hf O O O O Ti O O O O Ti O O O Lu Lu O Ti O Lu Lu O Ti O", "tags": "0110111100111100010000100000110111010111101111010000110011100111100010102121122122212112121111111122221112222122121112211221221112222211211222111111111111111111111111", "positions_angstrom": [[9.99, 1.163, 5.311], [5.557, 9.279, 10.921], [2.358, 8.904, 16.294], [6.334, 0.602, 7.101], [10.217, 8.113, 9.245], [8.302, 2.757, 13.213], [6.289, 10.385, 11.848], [0.483, 9.203, 11.35], [8.33, 4.993, 7.804], [7.31, 4.896, 9.068], [0.131, 1.793, 9.207], [3.614, 7.681, 9.214], [8.441, 9.571, 10.38], [0.679, 3.064, 9.991], [10.016, 8.405, 7.692], [2.273, 7.023, 6.921], [2.165, 5.665, 6.023], [7.573, 6.515, 11.49], [5.89, 4.426, 8.387], [10.462, 2.546, 6.1], [2.137, 4.033, 8.092], [7.879, 7.685, 5.878], [5.534, 5.925, 15.484], [8.198, 4.75, 6.187], [9.816, 9.944, 7.191], [5.176, 10.099, 6.549], [4.969, 8.501, 6.771], [7.59, 0.715, 6.082], [5.299, 3.306, 14.155], [7.244, 6.273, 9.91], [8.616, 7.689, 7.315], [1.166, 5.583, 10.501], [1.981, 5.096, 11.946], [9.648, 8.541, 10.692], [2.608, 6.528, 8.446], [7.655, 3.695, 10.096], [9.007, 10.452, 5.866], [2.635, 6.159, 12.97], [2.93, 4.111, 10.906], [7.896, 0.435, 9.741], [5.293, 9.623, 16.212], [3.49, 7.952, 6.326], [4.963, 7.948, 11.692], [8.959, 7.379, 11.578], [9.111, 1.44, 9.613], [5.067, 0.514, 12.775], [8.546, 9.016, 5.114], [5.671, 3.914, 18.428], [6.987, 0.029, 8.466], [0.841, 7.789, 6.97], [8.214, 6.169, 5.344], [1.482, 3.083, 5.74], [4.184, 7.062, 10.586], [3.598, 10.262, 12.892], [6.249, 7.796, 6.033], [5.566, 3.624, 6.988], [1.782, 4.244, 9.712], [6.258, 7.138, 12.203], [1.086, 0.51, 9.501], [2.477, 4.132, 6.508], [10.492, 2.224, 7.683], [7.297, 9.809, 12.918], [2.63, 0.131, 11.658], [2.641, 8.934, 9.612], [10.487, 6.918, 17.972], [5.664, 2.043, 7.301], [4.088, 3.887, 6.36], [4.992, 8.235, 8.36], [1.711, 9.921, 10.522], [6.736, 4.058, 5.94], [0.916, 4.237, 12.783], [9.41, 3.754, 5.757], [3.601, 0.379, 21.872], [9.229, 0.466, 19.652], [2.189, 5.636, 22.357], [6.054, 4.678, 14.57], [2.499, 0.233, 18.237], [8.81, 2.137, 23.837], [8.811, 9.133, 23.838], [2.793, 4.113, 18.218], [1.074, 0.386, 22.072], [6.325, 3.887, 22.072], [0.752, 9.137, 23.884], [6.506, 5.866, 18.506], [10.105, 0.385, 23.464], [4.971, 0.664, 18.037], [2.449, 9.101, 20.205], [2.19, 9.136, 22.357], [4.983, 2.106, 20.149], [8.81, 5.637, 23.839], [8.519, 5.177, 18.121], [9.197, 3.963, 19.709], [7.769, 2.288, 20.153], [5.025, 9.238, 19.851], [7.784, 2.587, 17.287], [8.316, 0.662, 15.451], [3.83, 7.414, 19.764], [6.44, 2.012, 18.633], [8.853, 7.38, 21.88], [3.56, 9.133, 23.83], [8.853, 0.381, 21.881], [0.751, 2.137, 23.885], [6.06, 9.172, 18.1], [10.467, 5.536, 20.129], [9.888, 5.34, 16.515], [6.326, 0.388, 22.072], [3.6, 3.883, 21.874], [1.072, 3.886, 22.069], [4.853, 7.386, 23.459], [2.529, 5.54, 20.288], [7.441, 9.137, 22.365], [2.188, 2.137, 22.357], [5.027, 5.742, 20.044], [5.999, 2.136, 23.885], [4.069, 5.431, 16.142], [7.747, 5.592, 20.297], [5.069, 7.403, 18.131], [4.852, 0.385, 23.457], [10.105, 3.885, 23.463], [1.272, 2.079, 18.406], [2.444, 2.121, 20.1], [1.075, 7.385, 22.071], [6.326, 7.387, 22.074], [4.081, 3.943, 19.814], [4.853, 3.885, 23.458], [6.0, 5.635, 23.886], [2.398, 7.093, 18.389], [3.395, 0.078, 16.334], [7.876, 5.111, 12.237], [7.44, 2.137, 22.364], [3.558, 2.134, 23.827], [3.56, 5.637, 23.829], [0.753, 5.635, 23.884], [10.105, 7.385, 23.463], [9.627, 6.232, 14.871], [9.187, 7.117, 19.625], [3.602, 7.381, 21.872], [6.15, 2.112, 14.946], [7.481, 0.079, 18.736], [8.85, 3.884, 21.881], [7.44, 5.636, 22.366], [6.0, 9.138, 23.885], [3.786, 0.414, 19.797], [4.993, 7.22, 14.731], [9.888, 9.02, 19.793], [6.718, 6.121, 16.531], [1.492, 5.165, 16.005], [1.424, 5.545, 18.79], [5.595, 3.202, 12.549], [9.486, 3.627, 15.479], [0.014, 0.477, 18.103], [0.276, 3.964, 18.148], [2.847, 3.96, 16.177], [6.908, 1.094, 10.911], [3.935, 8.635, 12.796], [2.374, 2.124, 16.586], [2.934, 7.022, 14.894], [9.588, 4.61, 13.523], [10.274, 2.211, 19.918], [7.266, 3.271, 11.867], [7.523, 7.796, 18.729], [6.509, 10.476, 14.695], [1.184, 8.957, 18.26], [3.772, 3.302, 14.655], [8.073, 2.381, 15.506], [3.133, 0.171, 14.354]]}, "structure_after_r2SCAN": {"cell_angstrom": [10.5, 10.5, 29.0], "elements": "O O O Si O O Si O O Si Si Si O O Si Si O Si O Si O Si Si Si O O Si O Si O O O Si Si O O Si O O Si O O Si O O O O O O O O O O Si O Si Si O O Si O O O O O O O O Si O O O O Hf Hf O O O O O O O O Hf Hf O O Hf O O O Hf O O O O Hf Hf O O O O Hf O Hf O O O Hf O Hf Hf O O O O O Hf Hf Hf O O O Hf Hf O O Hf O Hf O O O Hf O Hf O O O O Hf O Hf O O O O Ti O O O O Ti O O O Lu Lu O Ti O Lu Lu O Ti O", "tags": "0110111100111100010000100000110111010111101111010000110011100111100010102121122122212112121111111122221112222122121112211221221112222211211222111111111111111111111111", "positions_angstrom": [[9.99, 1.163, 5.311], [5.574, 9.204, 10.892], [2.627, 8.607, 16.353], [6.334, 0.602, 7.101], [10.247, 8.076, 9.236], [8.411, 2.66, 13.136], [6.316, 10.311, 11.81], [0.487, 9.186, 11.348], [8.33, 4.993, 7.804], [7.31, 4.896, 9.068], [0.154, 1.784, 9.209], [3.622, 7.669, 9.216], [8.458, 9.511, 10.318], [0.664, 3.076, 9.985], [10.016, 8.405, 7.692], [2.273, 7.023, 6.921], [2.165, 5.665, 6.023], [7.631, 6.458, 11.498], [5.89, 4.426, 8.387], [10.462, 2.546, 6.1], [2.137, 4.033, 8.092], [7.879, 7.685, 5.878], [5.759, 5.62, 15.539], [8.198, 4.75, 6.187], [9.816, 9.944, 7.191], [5.176, 10.099, 6.549], [4.969, 8.501, 6.771], [7.59, 0.715, 6.082], [5.472, 3.04, 14.138], [7.27, 6.257, 9.922], [8.616, 7.689, 7.315], [1.283, 5.542, 10.554], [2.105, 4.977, 11.955], [9.671, 8.508, 10.679], [2.608, 6.528, 8.446], [7.68, 3.672, 10.058], [9.007, 10.452, 5.866], [2.832, 5.979, 12.993], [2.986, 3.981, 10.883], [7.925, 0.395, 9.726], [5.558, 9.34, 16.239], [3.49, 7.952, 6.326], [5.012, 7.863, 11.668], [9.002, 7.342, 11.581], [9.144, 1.4, 9.629], [5.126, 0.398, 12.782], [8.546, 9.016, 5.114], [5.93, 3.614, 18.48], [6.987, 0.029, 8.466], [0.841, 7.789, 6.97], [8.214, 6.169, 5.344], [1.482, 3.083, 5.74], [4.206, 7.004, 10.565], [3.673, 10.132, 12.944], [6.249, 7.796, 6.033], [5.566, 3.624, 6.988], [1.824, 4.202, 9.718], [6.301, 7.059, 12.2], [1.142, 0.53, 9.552], [2.477, 4.132, 6.508], [10.492, 2.224, 7.683], [7.376, 9.69, 12.802], [2.657, 0.026, 11.756], [2.663, 8.924, 9.641], [10.745, 6.619, 18.018], [5.664, 2.043, 7.301], [4.088, 3.887, 6.36], [4.992, 8.235, 8.36], [1.739, 9.904, 10.561], [6.736, 4.058, 5.94], [1.022, 4.154, 12.81], [9.41, 3.754, 5.757], [3.904, 0.076, 21.912], [9.504, 0.176, 19.687], [2.491, 5.332, 22.397], [6.288, 4.355, 14.65], [2.764, -0.058, 18.282], [9.112, 1.834, 23.877], [9.114, 8.83, 23.878], [3.05, 3.822, 18.272], [1.376, 0.083, 22.112], [6.627, 3.584, 22.112], [1.054, 8.834, 23.924], [6.777, 5.548, 18.546], [10.408, 0.082, 23.504], [5.237, 0.367, 18.076], [2.731, 8.797, 20.244], [2.492, 8.832, 22.397], [5.272, 1.798, 20.196], [9.113, 5.334, 23.879], [8.77, 4.831, 18.154], [9.498, 3.665, 19.754], [8.073, 1.995, 20.156], [5.311, 8.944, 19.882], [7.902, 2.264, 17.19], [8.57, 0.458, 15.304], [4.111, 7.111, 19.798], [6.705, 1.706, 18.662], [9.155, 7.077, 21.92], [3.862, 8.83, 23.87], [9.156, 0.078, 21.921], [1.053, 1.833, 23.925], [6.338, 8.86, 18.133], [10.758, 5.244, 20.165], [10.13, 5.06, 16.548], [6.628, 0.085, 22.112], [3.902, 3.58, 21.914], [1.374, 3.582, 22.109], [5.155, 7.082, 23.499], [2.815, 5.242, 20.327], [7.744, 8.834, 22.405], [2.49, 1.834, 22.397], [5.313, 5.446, 20.092], [6.301, 1.833, 23.925], [4.328, 5.1, 16.235], [8.045, 5.296, 20.337], [5.336, 7.108, 18.173], [5.155, 0.082, 23.497], [10.408, 3.582, 23.503], [1.55, 1.779, 18.462], [2.736, 1.826, 20.145], [1.377, 7.082, 22.111], [6.628, 7.084, 22.114], [4.361, 3.644, 19.854], [5.155, 3.582, 23.498], [6.302, 5.332, 23.926], [2.671, 6.791, 18.427], [3.657, -0.218, 16.384], [7.951, 5.051, 12.236], [7.742, 1.834, 22.404], [3.86, 1.831, 23.868], [3.862, 5.334, 23.869], [1.055, 5.331, 23.924], [10.407, 7.082, 23.503], [9.798, 6.036, 14.969], [9.46, 6.824, 19.67], [3.904, 7.078, 21.912], [6.313, 1.804, 14.862], [7.757, -0.219, 18.77], [9.152, 3.581, 21.921], [7.743, 5.333, 22.406], [6.302, 8.835, 23.925], [4.071, 0.116, 19.834], [5.181, 6.889, 14.768], [10.155, 8.73, 19.831], [6.953, 5.836, 16.574], [1.733, 4.921, 16.073], [1.7, 5.245, 18.819], [5.692, 3.069, 12.524], [9.655, 3.411, 15.446], [0.275, 0.192, 18.137], [0.536, 3.649, 18.187], [3.08, 3.672, 16.213], [6.937, 1.037, 10.902], [4.035, 8.513, 12.831], [2.652, 1.852, 16.649], [3.12, 6.722, 14.962], [9.673, 4.493, 13.521], [10.574, 1.907, 19.978], [7.348, 3.191, 11.818], [7.801, 7.487, 18.765], [6.753, 10.186, 14.674], [1.443, 8.655, 18.306], [3.948, 3.067, 14.654], [8.248, 2.162, 15.421], [3.281, -0.018, 14.445]]}, "run_times": ["melt and quench of 2 cells with the learned potential PET-MAD, 64 runs (166 atoms): 2,174 to 5,168 s each on 4 vCPUs (AMD EPYC, Intel Xeon).", "r²SCAN relaxation, 128 runs (166 atoms): 127 to 1,199 s each on 16 vCPUs (AMD EPYC, Intel Xeon).", "HSE06 single point, 3 runs (166 atoms): 508 to 997 s each on 16 vCPUs (AMD EPYC, Intel Xeon)."]}